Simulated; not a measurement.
{"material": "amorphous Al₆₀Y₂₆Si₁₄ oxynitride with 32% N", "nominal_atomic_percent": {"Al": 25.49, "N": 18.4, "O": 39.11, "Si": 5.95, "Y": 11.05}, "how_its_cells_were_made": "The learned potential PET-MAD-S 1.6 cooled 6 melts of about 100 atoms (starting temperature 3600 to 4100 K) at 80 to 91 K/ps, with its pressure corrected to DFT's, to 45% of their starting temperature, and then to 300 K in a few ps. VASP, in r²SCAN+rVV10 without spin, then relaxed each glass's atoms and volume at 0 K. Springs kept the hot anions from pairing. So fast a quench leaves more disorder than a real glass has, and the composition may really crystallise or unmix.", "cell": "Number 3 of 6. One cell's values scatter about the glass's.", "atoms_in_the_cell": {"Al": 25, "N": 18, "O": 39, "Si": 6, "Y": 11}, "structure": {"method": "A learned potential's quench, last relaxed in r²SCAN+rVV10 by our DFT code.", "cubic_cell_side_angstrom": 10.642, "positions_angstrom": {"Al": [[2.65, 9.49, 5.45], [9.97, 2.25, 2.41], [5.53, 10.06, 8.98], [3.45, 5.36, 3.26], [8.84, 3.64, 10.23], [9.07, 7.97, 4.32], [2.96, 1.92, 10.03], [0.85, 1.62, 6.18], [5.96, 5.77, 8.85], [8.95, 10.07, 1.93], [4.7, 2.99, 4.95], [4.05, 4.01, 7.89], [3.63, 0.94, 7.27], [9.18, 1.11, 8.43], [2.28, 4.42, 5.87], [9.51, 6.1, 9.93], [10.38, 7.5, 1.86], [6.45, 0.89, 6.25], [8.62, 1.2, 5.04], [0.2, 1.33, 0.23], [0.39, 10.52, 3.6], [1.38, 7.33, 4.66], [10.45, 8.98, 10.23], [5.14, 7.91, 0.03], [4.68, 2.56, 2.09]], "N": [[1.95, 4.4, 7.71], [3.93, 2.23, 8.52], [2.08, 5.66, 4.49], [10.08, 4.5, 9.14], [10.46, 2.25, 7.59], [6.38, 3.27, 1.8], [5.85, 0.43, 10.39], [1.27, 2.58, 9.95], [1.19, 8.35, 1.14], [10.45, 0.55, 1.92], [5.23, 8.89, 1.6], [1.86, 8.01, 6.29], [8.71, 2.39, 3.66], [1.36, 3.02, 5.16], [3.37, 8.11, 10.22], [2.1, 0.3, 6.47], [0.82, 3.32, 2.59], [3.61, 3.29, 3.43]], "O": [[8.08, 4.82, 3.15], [10.33, 0.6, 5.17], [5.14, 5.88, 3.38], [4.8, 1.48, 5.9], [9.49, 9.47, 3.51], [7.23, 0.09, 4.89], [8.11, 2.35, 9.25], [4.01, 9.45, 4.36], [1.26, 9.15, 9.03], [3.86, 2.85, 0.57], [7.94, 5.15, 10.4], [4.81, 0.77, 2.26], [7.84, 1.97, 6.5], [7.3, 10.51, 2.08], [9.66, 2.74, 0.76], [4.07, 4.14, 6.09], [7.64, 7.38, 3.48], [1.6, 6.19, 10.09], [2.57, 0.21, 0.03], [9.33, 8.08, 6.0], [9.25, 8.63, 0.98], [6.08, 8.42, 9.26], [1.49, 9.12, 3.97], [1.99, 0.96, 3.42], [5.58, 6.21, 10.58], [10.45, 6.99, 3.63], [8.81, 5.01, 5.69], [2.77, 6.06, 1.68], [8.88, 10.25, 7.62], [6.34, 7.89, 5.72], [5.96, 4.01, 8.4], [9.69, 7.69, 9.18], [6.16, 10.37, 7.44], [4.29, 5.81, 8.21], [7.25, 6.13, 7.7], [6.34, 3.44, 4.56], [3.77, 10.07, 8.47], [10.1, 5.98, 1.02], [10.02, 0.15, 9.87]], "Si": [[0.69, 3.45, 8.49], [2.26, 7.19, 0.55], [1.97, 2.61, 3.61], [2.71, 9.57, 9.64], [5.86, 10.47, 1.29], [7.35, 3.33, 3.22]], "Y": [[10.25, 4.65, 4.17], [1.13, 4.41, 0.68], [0.16, 9.37, 7.04], [2.39, 6.73, 8.13], [5.92, 2.59, 10.07], [6.75, 5.9, 5.08], [8.24, 4.01, 7.44], [3.09, 9.85, 2.34], [7.57, 8.39, 7.44], [6.75, 5.83, 1.75], [6.1, 9.08, 3.92]]}}, "density": {"method": "The volume that VASP's r²SCAN+rVV10 gave after the learned potential's quench.", "known_error": "It was 4% from the measured density (root mean square) in 45 oxide glasses and dense films.", "g_per_cm3": 3.72}, "thermal_conductivity": {"method": "Calculated by the harmonic theory of Allen and Feldman, in r²SCAN+rVV10 without spin, by our plane-wave PAW DFT code. That relaxed the cell's atoms again at its volume, to 0.003 eV/Å, and found its force constants by perturbation theory, at 500 eV and Γ. They were interpolated to 4×4×4 wavevectors, with the long-ranged forces of the Born charges. A mode's diffusivity sums its couplings to the others by the heat flux, and we gave that sum's delta function a Gaussian's standard deviation of 1.4 meV, which is four spacings of the lower half of the modes. The modes have Bose–Einstein statistics, and the structure is frozen at every temperature. Anharmonicity, the long free paths of sound waves, any electrons' heat and a film's interfaces are left out.", "known_error": "It usually reads low, and it failed its check on films. For about 55 bulk oxide glasses at room temperature, it gave a median 0.8 of the measured value, and 0.65 to 1.1 for eight in ten. About a quarter of those were measured as diffusivities, which we multiplied by our own heat capacities. For 19 oxide and nitride films the median was 0.8 too, but that range was 0.5 to 1.6, and it predicted the changes between one laboratory's films no better than assuming none. In–Zn and In–Ga–Zn oxides read 0.45 to 0.75, and no oxide of Hf or Zr could be checked. Other temperatures are nearly unchecked, and the cold values can be much lower still, as Si₃N₄'s was at 100 K.", "at_300_k_w_per_m_k": 1.05, "along_x_y_and_z_at_300_k_w_per_m_k": [1.05, 1.05, 1.05], "by_temperature_w_per_m_k": {"100 K": 0.448, "150 K": 0.675, "200 K": 0.842, "250 K": 0.962, "300 K": 1.05, "400 K": 1.16, "500 K": 1.23, "600 K": 1.27}}, "dielectric_response": {"method": "Perturbation theory in r²SCAN+rVV10 by our DFT code, on a shifted 2×2×2 mesh, with the ions' part from the harmonic modes at Γ. One soft mode can dominate that part in a cell.", "known_error": "These weren't themselves checked against measurements. In 356 oxide cells both constants were a median 2% above those of a method in VASP, whose static constant erred by about 25% against measured oxides. That one was 1.6 to 1.8 times too high for five of nine films with much La or Zr, and only 0.4 to 0.6 of the four highest measured constants, those of Nb₂O₅, SrTa₂O₆, LaLuO₃ and a bismuth borate.", "electronic_dielectric_constant": 3.59, "static_dielectric_constant": 11.6, "mean_born_charges_e": {"Al": 2.67, "N": -2.38, "O": -2.11, "Si": 2.99, "Y": 3.67}}, "run_times": ["r²SCAN+rVV10 relaxation, perturbation theory with a field and Allen–Feldman sums in our DFT code (99 atoms): 436 s on 16 vCPUs (AMD EPYC)."]}